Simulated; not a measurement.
{"material": "amorphous Ta₂O₅", "defect": "interstitial Zn", "method": "These results are calculated by density functional theory, in the hybrid HSE06 unless a key names another functional. The film is modelled by 6 periodic cells, with no surface, which were chosen from 8 for a low energy and a wide gap. First the learned potential PET-MAD-S 1.6 quenched them from the melt at about 70 K/ps, with springs to keep hot anions from pairing. r²SCAN then aged each by keeping whichever of over 100 local disturbances lowered it, and r²SCAN+rVV10 relaxed it to zero stress. Plain r²SCAN then relaxed its atoms once more. Each site is a random hollow of a cell. The film only relaxes about the defect, and isn't melted or annealed with it, so an impurity that was there during growth may be bonded otherwise. The search can move the defect by a bond or more, and to another place at each charge. Our plane-wave PAW DFT code relaxed each charge at fixed volume and spin, first in r²SCAN (500 eV) from distorted starts and from the neighbouring charges' structures, and then in HSE06 (450 eV) from the best of those, at Γ. Spin–orbit coupling and zero-point motion are left out. Charged cells have Kumagai and Oba's correction, and vertical levels that of Gake et al., both in our own code, with the film's dielectric constants from perturbation theory in r²SCAN, at Γ in one to three of its cells.", "known_error": "In our tests, mostly on vacancies, H and main-group guests in oxides and nitrides, a site's thermodynamic level in HSE06 moved by 0.05 eV in VASP at the same structures (root mean square), by 0.2 in a cell four times as large, and by 0.2 with 60% more starts, which moved a mean of six sites by 0.1. Most hardly moved, and a few by 1 eV or more. Those starts moved HSE06's vertical levels by 0.4 eV, and formation energies in both HSE06 and r²SCAN by 0.2, apart from two sites in Si₃N₄. Where we compared them, HSE06's gaps of such cells lay from about 1.5 eV under measured ones (SiO₂ and AlN) to about 1 over (Nb₂O₅), so whether a level near an edge is in a real film's gap isn't settled.", "check_against_measurements": "In HSE06, eleven vertical levels in amorphous oxides were 0.9 eV from measured absorption, photoemission and detrapping energies (root mean square), which misses our bar of 0.6, though an absorption also has the attraction that these leave out. The error in a change was 1.2 eV, against 2.1 for predicting none. HSE06's thermodynamic levels in two silicate glasses failed against redox potentials in melts: under 80% of pairs were in order, and changes were worse than predicting none. A melt compensates each charge and these cells don't, and the errors follow the defect's charge, by about 1 eV for each unit.", "definitions": "A level is the Fermi level at which two relaxed charges are equal in energy, whatever barrier lies between them. A vertical level keeps the atoms of its first charge, and has no attraction between electron and hole. Each method's edges are its own highest filled and lowest empty levels of the same cell with nothing added. They can be tail states, and they and the film's own traps can lie on the miscoordinated atoms that a fast quench leaves. U is the level at which a charge gains an electron less that at which it loses one. It is given only at sites where every carrier is on or beside the defect, and the spin on the Zn changes in both steps with no bond between anions made or broken, so its mean needn't be the difference of the mean levels. A carrier counts as spread if under about half of it lies in a sphere of 15 atoms' volume. So small a cell can't hold a shallow, hydrogen-like state. A state with no unpaired electron is spin-restricted. Each method has its own state of each charge, which is the lowest that it found, except that one with a spread carrier has to be 0.7 eV lower to count, and one with a carrier trapped elsewhere 0.5 eV. Charges that weren't tried can be lower, as the film itself can trap further carriers. A bond is any contact within 0.45 Å of the covalent radii's sum that no third atom bridges at over 80°. Formation energies have the Fermi level at the method's own valence edge, and exchange atoms with hcp Zn. They leave out what the glass itself gained, where undoing the defect shows a gain. If the Zn held all the change, its formal valence would be the charge. An atom's spin or share is that in its Voronoi cell.", "charges_tried": ["+2", "+1", "0"], "site": "5 of 6", "place_angstrom": [7.94, 3.7, 0.86], "the_host_cells_atoms_by_number_of_bonds_in_r2scan": {"O": {"2": 46, "3": 28, "4": 1}, "Ta": {"5": 4, "6": 22, "7": 4}}, "structure_before_relaxing_made_from_the_r2scan_host": {"lattice_angstrom": [[11.188, -0.169, 0.145], [-0.169, 11.082, -0.002], [0.145, -0.003, 11.201]], "positions_angstrom": {"O1": [6.1, 0.51, 3.44], "O2": [3.11, 2.19, 7.35], "O3": [4.38, 4.87, 0.02], "O4": [6.13, 5.09, 5.58], "O5": [0.82, 10.47, 2.0], "O6": [4.6, 9.61, 4.82], "O7": [9.09, 10.78, 1.97], "O8": [0.57, 0.98, 8.39], "O9": [0.73, 4.13, 7.54], "O10": [9.71, 7.68, 3.4], "O11": [3.5, 2.63, 1.59], "O12": [9.59, 8.35, 9.29], "O13": [4.01, 9.97, 1.25], "O14": [8.76, 10.92, 9.41], "O15": [4.6, 9.09, 10.07], "O16": [3.33, 5.51, 2.93], "O17": [3.1, 0.1, 9.02], "O18": [5.71, 1.5, 1.23], "O19": [4.59, 2.23, 10.13], "O20": [6.05, 4.83, 8.09], "O21": [6.39, 0.8, 9.21], "O22": [9.71, 0.14, 6.88], "O23": [9.81, 6.3, 5.38], "O24": [10.11, 3.0, 6.06], "O25": [3.86, 6.84, 5.2], "O26": [0.37, 4.98, 4.87], "O27": [10.15, 3.55, 3.37], "O28": [6.95, 10.17, 12.5], "O29": [2.79, 3.98, 9.33], "O30": [-0.03, 6.55, 7.56], "O31": [8.14, 2.35, 8.05], "O32": [9.14, 8.61, 0.85], "O33": [0.93, 9.66, 8.52], "O34": [7.57, 3.11, 5.21], "O35": [7.09, 9.66, 7.77], "O36": [0.01, 6.6, 10.35], "O37": [0.49, 1.55, 3.14], "O38": [0.89, 6.17, 2.88], "O39": [8.79, 1.08, 3.94], "O40": [1.52, 7.44, 5.15], "O41": [5.89, 5.18, 2.36], "O42": [2.36, 9.25, 3.44], "O43": [8.45, 7.59, 7.0], "O44": [1.82, 1.86, 10.88], "O45": [2.09, 7.64, 9.39], "O46": [1.74, 10.23, 5.74], "O47": [2.69, 7.3, 1.06], "O48": [7.92, 6.28, 9.79], "O49": [4.79, 10.83, 7.16], "O50": [7.19, 0.45, 6.14], "O51": [6.9, 3.79, 10.48], "O52": [0.43, 8.21, 1.3], "O53": [1.65, 4.66, 0.56], "O54": [2.71, 4.32, 5.5], "O55": [5.72, 6.98, 11.16], "O56": [10.16, 5.57, 1.59], "O57": [7.99, 1.14, 0.3], "O58": [3.09, 0.8, 3.71], "O59": [7.5, 2.82, 2.52], "O60": [0.53, 1.07, 5.44], "O61": [8.24, 5.35, 3.58], "O62": [7.25, 9.03, 10.39], "O63": [5.06, 3.07, 3.88], "O64": [3.33, 8.65, 7.23], "O65": [7.87, 9.23, 5.02], "O66": [10.68, -0.37, -0.19], "O67": [5.18, 7.85, 2.11], "O68": [5.91, 7.12, 8.54], "O69": [3.61, 5.64, 7.52], "O70": [5.64, 2.48, 7.24], "O71": [10.62, 9.77, 4.23], "O72": [2.04, 9.85, 10.88], "O73": [10.64, 8.9, 6.71], "O74": [8.71, 4.79, 7.34], "O75": [5.92, 7.94, 6.22], "Ta76": [8.67, 10.23, 11.2], "Ta77": [4.54, 1.67, 2.87], "Ta78": [6.48, 2.0, 10.72], "Ta79": [6.83, 4.14, 3.71], "Ta80": [2.9, 3.38, -0.1], "Ta81": [3.0, 8.69, 5.35], "Ta82": [2.57, 3.99, 7.44], "Ta83": [1.21, 0.3, 10.06], "Ta84": [7.77, 7.99, 8.67], "Ta85": [10.18, 5.46, 3.55], "Ta86": [0.65, 6.26, 0.85], "Ta87": [8.11, 0.46, 7.83], "Ta88": [3.06, 9.19, 9.05], "Ta89": [5.53, 8.94, 0.55], "Ta90": [11.35, 10.69, 7.07], "Ta91": [5.21, 6.3, 6.72], "Ta92": [6.24, 5.57, 9.9], "Ta93": [4.51, 6.12, 1.58], "Ta94": [7.18, 3.6, 6.96], "Ta95": [10.26, 9.18, 2.29], "Ta96": [4.57, 1.22, 8.19], "Ta97": [10.3, 2.02, 4.45], "Ta98": [7.61, 0.88, 2.38], "Ta99": [10.47, 4.8, 6.7], "Ta100": [0.14, 7.77, 8.89], "Ta101": [9.44, 8.26, 5.37], "Ta102": [1.36, 0.01, 3.9], "Ta103": [2.2, 5.79, 4.43], "Ta104": [6.16, 9.85, 5.91], "Ta105": [2.3, 9.15, 1.49], "Zn106": [7.94, 3.7, 0.86]}}, "gap_in_hse06_ev": 4.89, "gap_in_r2scan_ev": 3.77, "levels": [{"charges": "+2/+1", "above_valence_edge_in_hse06_ev": 4.33, "below_conduction_edge_in_hse06_ev": 0.56, "above_valence_edge_in_r2scan_ev": 3.6, "notes_on_hse06": ["Here a carrier lies mainly on the film's atoms beyond the defect's first neighbours at charge +1, in a trap that the film has anyway or that the defect made."]}, {"charges": "+1/0", "above_valence_edge_in_hse06_ev": 4.66, "below_conduction_edge_in_hse06_ev": 0.23, "above_valence_edge_in_r2scan_ev": 3.77, "notes_on_hse06": ["Here a carrier lies mainly on the film's atoms beyond the defect's first neighbours at charge +1, in a trap that the film has anyway or that the defect made."]}], "vertical_levels": [{"from_charge": "0", "to_charge": "+1", "above_valence_edge_in_hse06_ev": 2.17, "below_conduction_edge_in_hse06_ev": 2.71}], "states_in_hse06": [{"charge": "+2", "unpaired_electrons": 0, "lowest_of_the_charges_tried_at_fermi_levels": "below 4.33 eV", "formation_energy_in_r2scan_ev": -6.14, "correction_included_in_hse06_ev": 0.6, "bonds_of_the_added_Zn": "O at 1.94, O at 1.97, O at 1.98, O at 2.06 Å", "unpaired_electrons_tried_in_either_method": [0], "starts": {"HSE06": 1, "r²SCAN": 8}, "largest_force_ev_per_angstrom": 0.019, "relaxed_positions_of_atoms_that_moved_over_0.15_angstrom": {"O48": [7.91, 6.28, 10.03], "O56": [10.15, 5.74, 1.55], "Ta86": [0.83, 6.32, 0.84], "Zn106": [9.08, 6.69, 0.18]}}, {"charge": "+1", "unpaired_electrons": 1, "carriers": "some trapped elsewhere in the film", "lowest_of_the_charges_tried_at_fermi_levels": "above 4.33 eV and below 4.66 eV", "formation_energy_in_r2scan_ev": -2.54, "correction_included_in_hse06_ev": 0.26, "bonds_of_the_added_Zn": "O at 1.92, O at 1.99, O at 1.99, O at 2.07 Å", "atoms_with_most_spin": [{"atom": "Ta92", "spin": 0.67, "from_the_added_atom_angstrom": 3.6, "bonds": "O at 1.99, O at 1.99, O at 2.00, O at 2.03, O at 2.14, O at 2.15 Å"}], "other_minima": [{"uncorrected_energy_over_this_in_hse06_ev": 0.09, "unpaired_electrons": 1}], "unpaired_electrons_tried_in_either_method": [1], "starts": {"HSE06": 2, "r²SCAN": 19}, "largest_force_ev_per_angstrom": 0.021, "relaxed_positions_of_atoms_that_moved_over_0.15_angstrom": {"O48": [7.92, 6.39, 9.96], "O56": [10.14, 5.75, 1.54], "Ta86": [0.83, 6.32, 0.83], "Ta92": [6.12, 5.51, 9.96], "Zn106": [9.06, 6.68, 0.16]}}, {"charge": "0", "unpaired_electrons": 0, "carriers": "on or beside the defect", "lowest_of_the_charges_tried_at_fermi_levels": "above 4.66 eV", "formation_energy_in_r2scan_ev": 1.23, "bonds_of_the_added_Zn": "O at 1.99, Ta at 2.72 Å", "other_minima": [{"uncorrected_energy_over_this_in_hse06_ev": -0.01, "unpaired_electrons": 2, "carriers": "some trapped elsewhere in the film"}], "unpaired_electrons_tried_in_either_method": [0, 2], "starts": {"HSE06": 3, "r²SCAN": 30}, "largest_force_ev_per_angstrom": 0.031, "relaxed_positions_of_atoms_that_moved_over_0.15_angstrom": {"O3": [4.34, 4.75, 0.23], "O20": [6.21, 4.89, 8.16], "O41": [5.86, 5.25, 2.52], "O48": [8.17, 6.33, 9.45], "Ta91": [5.31, 6.3, 6.86], "Ta92": [6.57, 5.62, 10.04], "Zn106": [8.31, 5.73, 0.79]}}]}